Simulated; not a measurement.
{"formula": "ScSbSe3", "space_group": "R3m", "property": "point defect", "of": {"defect": "Mg on Sc's site"}, "method": {"name": "DD-RSH-CAM supercell at one k-point, with the atoms held where r²SCAN+rVV10 left them after a search in PBEsol, and corrected for its size", "program": "VASP 6.6.1, with our DFT code for the band gap and the permittivities, and pydefect 0.10.1 for the correction", "known_error": "Four deep acceptors' levels were 0.4 to 1.2 eV deeper than measured."}, "notes": ["Charges from +1 to −1 were calculated, in a supercell of 50 atoms whose images lie 10.4 Å apart. There, at one mean-value k-point, away from Γ, VASP relaxed nine defect structures with PBEsol, and then, with r²SCAN+rVV10, the best at each charge that the defect held. A relaxation stops, often at its first step in the second functional, once it is predicted to gain under 4 meV more in the first or 8 meV in the second, and that gain is counted. One that runs out of steps may have up to 50 meV left. The size correction (after Kumagai and Oba) uses a static permittivity of 12 to 53 by axis.", "Only the nearest neighbours are listed, so longer bonds may be left out.", "A shallow level's depth isn't the hybrid's own, since the model takes its mass and permittivity from the study in r²SCAN.", "The remaining notes are on the crystal's structure and ground state.", "Without spin–orbit coupling, a narrow gap in r²SCAN+rVV10 of a compound of Sb, Te, Hg or Tl can be too wide as well as too narrow.", "With spin–orbit coupling a gap in r²SCAN+rVV10 is usually too narrow, so it needn't be nearer the real one than the gap without."], "caution": "Some of these results are doubtful; see the notes after them.", "structure": {"cell": {"a": 3.935, "c": 28.501}, "sites": [["Sc", "3a", 0, 0, 0], ["Sb", "3a", 0, 0, 0.2031], ["Se", "3a", 0, 0, 0.38], ["Se", "3a", 0, 0, 0.6077], ["Se", "3a", 0, 0, 0.8157]], "relaxed_in": "r²SCAN+rVV10", "starting_structure": "a calculated one, made by putting other elements into a structure from the Materials Project or the Crystallography Open Database and relaxing it with the learned potential PET-OMat"}, "values": {"host_band_gap_eV": 1.26, "stable_charges": [0, -1], "transition_levels": [{"charges": "0/-1", "above_valence_band_eV": 0.01, "below_conduction_band_eV": 1.25, "kind": "shallow acceptor"}]}, "ground_state": {"method": "r²SCAN+rVV10", "program": "our DFT code", "energy_above_hull_meV_per_atom": 41, "magnetic_order": "none"}, "notes_on_the_results": {"notes": ["VASP then ran DD-RSH-CAM on two of the defect's structures and on the perfect cell, with the atoms held. Those are the states that were stable in r²SCAN or might become so, and the hybrid hasn't tested any other charge. The valence-band top is the perfect cell's highest level, moved by r²SCAN's step from its k-point to the true top, and the gap of 1.3 eV is DD-RSH-CAM's by our DFT code. These values leave out spin–orbit coupling, which narrows the ground state's gap by 0.26 eV. DD-RSH-CAM's share of exact exchange falls from 100% at short range to 8% at long range, which is the inverse of the crystal's electronic permittivity, and is half way between at 0.4 Å.", "As the Fermi level rises through the gap, the defect's charge goes from 0 to −1. (0/−1) is shallow: no deeper state of its hole was found, and a hydrogen-like model with a calculated band mass of 0.77 free-electron masses binds it by roughly 0.01 eV. No positive state was found to be stable in the gap.", "Counting from the valence-band top, the study from r²SCAN+rVV10's energies, in HSE06's gap of 1.2 eV, has (0/−1) shallow, about 0.01 eV from the valence-band top by a hydrogen-like model.", "At a charge of −1, it has 6 Se at 2.61 to 2.94 Å, where Sc had 6 Se at 2.63 to 2.83 Å.", "In DD-RSH-CAM some of the charge is in a band at a charge of 0, so that state is left out.", "These further numbers aren't settled. A state at a charge of 0 isn't counted, since some of the charge is in a band. If it is counted, then by DD-RSH-CAM's own states, at 0 and −1, (0/−1) lies 0.04 eV inside the valence band. The energy of so spread a hole depends on the cell. At its one k-point, the perfect crystal's highest filled level lies 0.26 eV below the valence-band top, and the hole gains up to 0.14 eV by exchange with itself.", "The remaining notes are on the crystal's structure and ground state.", "Another structure of this formula, one from Alexandria in space group P2_1/m, lies 14 meV per atom below the crystal."]}, "run_times": {"this_property": ["Our DFT code, r²SCAN DFPT permittivity and Born charges with their ground state (5 atoms, 242 k-points, further k-points of its own for the field's response): 21 s on 16 vCPUs (AMD EPYC).", "Our DFT code, RPA@r²SCAN dielectric matrix at one q-point with its ground state (5 atoms, 4 k-points, 1,144 empty bands, 150 eV screening cutoff): 9 s on 16 vCPUs (AMD EPYC).", "Our DFT code, DD-RSH-CAM single point (5 atoms, 121 k-points): 31 s on 16 vCPUs (AMD EPYC).", "Our DFT code, DD-RSH-CAM's screened stand-in single point with band energies (5 atoms, 121 k-points, bands at 3 k-points): 67 s on 16 vCPUs (AMD EPYC).", "Our DFT code, r²SCAN single point, 2 runs (5 atoms): 6 s (100 k-points) and 7 s (392 k-points) on 4 vCPUs (AMD EPYC).", "Our DFT code, r²SCAN single point with band energies, 4 runs (5 atoms, 100 k-points): from 7 s (bands at 60 k-points) to 9 s (bands at 19 k-points) on 4 vCPUs (AMD EPYC), summing to 31 s.", "Our DFT code, HSE06 single point with band energies (5 atoms, 121 k-points, bands at 3 k-points): 56 s on 16 vCPUs (AMD EPYC).", "Our DFT code, r²SCAN single point with band energies (5 atoms, 169 k-points, bands at 4 k-points): 7 s on 4 vCPUs (AMD EPYC).", "Our DFT code, r²SCAN DFPT Γ-point phonons, permittivity and Born charges with their ground state (5 atoms, 242 k-points, further k-points of its own for the field's response): 38 s on 16 vCPUs (AMD EPYC).", "pydefect, finite-size charge corrections, 9 runs: 2 to 4 s each on 4 vCPUs, summing to 23 s.", "Its runs, timed or not, include those on the perfect crystal, and the semilocal search for the defect's structures."]}}